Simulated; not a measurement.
{"material": "amorphous Si₁₂Se₈₈", "family": "infrared chalcogenide glasses", "design": {"base": "Se", "second": "Si", "second_percent": 12, "third": null, "third_percent": 0, "fourth": null, "fourth_percent": 0}, "nominal_atomic_percent": {"Se": 88.0, "Si": 12.0}, "method": "One cell of this glass, which learned potentials quenched from the melt and DFT then relaxed. One cell's values scatter about the glass's. The melts were cooled under a load, which was chosen to bring six trial glasses near their measured densities. So fast a quench leaves more disorder than a real glass has, and the composition may really crystallise or unmix. VASP then calculated the cells in r²SCAN+rVV10 at one k-point, without spin. A cell counts as relaxed if no force is over 0.15 eV/Å. A learned potential proposes how the ions follow a strain or a field, and directions in which it slides are pinned. That can leave one cell's modulus a fifth too high. The moduli are Voigt's averages, an upper bound. Neighbours are counted within 0.4 Å of the sum of their covalent radii but not across four-membered rings, and their means are over the atoms. The mean bond length averages each kind of bond's median. The formation energy is from the elements' crystals and molecules, whose runs had their own cutoff and k-meshes, with no correction. The electrons' responses are plain r²SCAN's. The spectrum is of independent electrons on a finer mesh, with the empty bands raised by HSE06's shift. Tauc's line is fitted where α is 100,000 to 400,000 per cm. The index is at 1550 nm, from that spectrum alone. The index leaves out the defects' absorption, below the Tauc gap or under 0.25 eV in r²SCAN. A nearly gapless cell's index can be a fifth from the others'.", "check_against_measurements": {"summary": "Against measurements on chalcogenide films and glasses, this method's mean error, and its root-mean-square error in a change, were: density 3% low and 4% (32 cases, and 1 with no value); Young's modulus 14% low and 20% (32 cases); index 7% high and 11% (18 cases); dielectric constant κ 4% high and 24% (8 cases, and 2 with no value); Tauc gap 22% low and 29% (27 cases). Over amorphous materials of all sorts, they were 1% high and 2% for 50 bond lengths, and 1% high and 13% for 53 coordination numbers. Between like materials the Tauc gap did no better than predicting no change. There were too few cases to judge dielectric constant κ. No formation energy or thermal conductivity was compared.", "properties": {"density": {"bar": "met", "least_change_taken_as_resolved": "10%"}, "Young's modulus": {"bar": "missed, with an error in a change of 20%, against a bar of 13% and 44% for predicting no change", "least_change_taken_as_resolved": "22%"}, "refractive index": {"bar": "missed, with an error in a change of 11%, against a bar of 3.5% and 22% for predicting no change", "least_change_taken_as_resolved": "13%"}, "mean bond length": {"bar": "missed, with an error in a change of 2.7% among films, against a bar of 2% and 22% for predicting no change", "least_change_taken_as_resolved": "4%"}, "mean coordination number": {"bar": "missed, with an error in a change of 13% (15% among films), against a bar of 10% and 69% for predicting no change", "least_change_taken_as_resolved": "17%"}}, "failed": {"Tauc gap, between like materials": "an error in a change of 29%, against a bar of 9% and 24% for predicting no change"}}, "atoms_in_the_cell": {"Se": 88, "Si": 12}, "density_g_per_cm3": 3.844, "youngs_modulus_gpa": 8.242, "mean_coordination": 2.24, "mean_bond_length_angstrom": 2.328, "formation_energy_ev_per_atom": -0.094, "static_dielectric_constant": 6.686, "refractive_index": 2.376, "tauc_gap_ev": 1.499, "bulk_modulus_gpa": 9.016, "shear_modulus_gpa": 3.058, "electronic_dielectric_constant": 5.66, "hse06_gap_between_levels_at_gamma_ev": 2.1, "failures": [], "structure_from_the_learned_potential": {"cubic_cell_side_angstrom": 14.521, "positions_angstrom": {"Se": [[6.729, 8.737, 13.186], [11.047, 11.315, 8.291], [11.671, 7.464, 3.71], [11.502, 13.213, 4.476], [12.927, 2.286, 10.422], [13.897, 13.062, 4.491], [9.134, 3.894, 14.217], [9.464, 6.156, 9.54], [7.08, 3.44, 9.014], [12.262, 10.913, 2.046], [1.157, 1.645, 6.824], [12.141, 3.068, 6.91], [8.43, 10.278, 10.449], [10.408, 0.438, 8.274], [4.025, 14.079, 6.822], [4.961, 10.678, 7.931], [2.987, 1.308, 3.871], [2.2, 1.78, 13.828], [2.973, 13.067, 12.156], [13.345, 1.141, 12.412], [10.165, 11.376, 11.494], [13.241, 8.994, 1.038], [3.843, 0.163, 10.704], [13.108, 8.834, 6.512], [12.6, 8.001, 10.498], [1.964, 1.553, 10.338], [11.436, 4.338, 13.651], [2.477, 4.266, 1.723], [1.211, 9.881, 3.91], [4.748, 3.128, 9.259], [4.587, 8.153, 5.035], [6.3, 12.054, 4.754], [5.942, 1.261, 0.243], [1.851, 14.401, 0.645], [6.506, 11.471, 11.073], [11.415, 10.474, 6.136], [7.903, 7.675, 4.09], [9.643, 0.99, 10.422], [7.617, 13.185, 7.88], [7.195, 0.106, 3.318], [11.238, 0.782, 3.431], [7.684, 1.794, 1.7], [8.434, 10.997, 5.345], [13.987, 6.616, 9.084], [12.078, 0.492, 1.265], [7.295, 1.167, 5.389], [6.311, 5.761, 1.096], [1.083, 0.927, 2.579], [0.795, 0.322, 8.758], [13.598, 1.607, 5.789], [4.154, 2.913, 2.533], [1.858, 9.185, 7.513], [6.13, 4.86, 5.487], [7.366, 12.315, 0.57], [0.136, 12.307, 6.563], [13.352, 4.168, 2.594], [2.723, 6.108, 10.386], [9.733, 4.519, 3.582], [12.109, 13.396, 8.587], [2.097, 10.577, 0.094], [9.633, 7.458, 0.818], [5.241, 9.396, 1.86], [0.044, 2.653, 13.736], [0.524, 5.051, 10.401], [9.315, 5.47, 7.265], [1.377, 6.032, 4.882], [3.08, 11.234, 4.523], [2.661, 5.31, 6.783], [5.796, 6.89, 8.351], [3.623, 9.573, 11.278], [4.091, 4.437, 11.159], [10.23, 10.188, 13.575], [12.515, 5.509, 0.789], [12.66, 5.231, 6.141], [8.739, 9.809, 3.413], [6.904, 13.977, 13.557], [10.67, 8.149, 9.219], [7.644, 6.694, 12.306], [13.496, 11.934, 13.182], [0.377, 8.225, 12.661], [10.729, 3.066, 10.63], [3.461, 6.984, 14.006], [2.698, 6.238, 2.998], [6.98, 13.558, 10.104], [2.129, 11.325, 10.808], [5.132, 1.616, 6.17], [10.493, 13.66, 0.12], [5.294, 11.101, 0.233]], "Si": [[9.645, 6.726, 3.0], [11.891, 5.209, 4.003], [14.485, 10.042, 13.982], [11.646, 11.693, 14.518], [4.656, 6.362, 6.438], [5.464, 7.736, 0.288], [0.4, 10.092, 6.03], [7.08, 5.178, 7.54], [3.651, 9.829, 6.256], [5.695, 12.549, 6.885], [8.223, 5.973, 14.369], [2.514, 8.86, 13.148]]}}, "structure_relaxed_by_dft": {"cubic_cell_side_angstrom": 14.656, "positions_angstrom": {"Se": [[6.89, 8.854, 13.441], [11.448, 11.792, 8.383], [11.665, 7.164, 4.186], [11.483, 13.469, 4.328], [13.216, 2.25, 10.326], [13.696, 12.733, 4.048], [9.365, 4.012, 14.437], [9.376, 6.307, 9.586], [6.713, 3.5, 9.303], [12.059, 10.897, 1.985], [1.781, 2.251, 7.36], [12.966, 2.177, 6.2], [8.523, 10.323, 10.389], [10.398, 0.737, 7.996], [4.065, 14.144, 6.589], [5.127, 10.772, 8.01], [3.312, 1.147, 3.672], [2.178, 1.932, 13.759], [3.525, 12.991, 12.25], [13.386, 1.194, 12.419], [10.428, 11.163, 11.395], [13.434, 9.092, 1.277], [4.027, 0.113, 10.817], [13.309, 9.338, 6.287], [12.603, 8.123, 10.18], [1.812, 1.017, 10.684], [11.627, 4.54, 13.889], [2.015, 4.253, 2.039], [1.451, 10.286, 3.834], [4.377, 3.234, 9.536], [4.514, 8.249, 5.158], [6.634, 12.275, 4.977], [5.692, 0.944, 0.62], [2.188, 14.504, 0.247], [6.708, 11.542, 11.24], [11.469, 10.82, 6.218], [7.875, 7.625, 4.386], [9.771, 1.41, 10.132], [7.605, 13.5, 8.13], [7.54, 0.427, 3.576], [11.495, 0.8, 3.035], [7.408, 2.009, 1.806], [8.517, 10.966, 5.714], [14.086, 6.744, 8.872], [12.264, 0.179, 0.956], [7.333, 1.443, 5.661], [6.398, 5.781, 1.095], [1.467, 0.404, 2.399], [1.149, 0.279, 8.591], [0.521, 2.026, 5.402], [3.992, 3.103, 2.487], [1.813, 9.704, 7.494], [5.803, 4.853, 5.739], [7.54, 12.27, 0.667], [0.214, 12.886, 6.133], [13.229, 3.95, 2.711], [2.491, 6.291, 10.596], [9.543, 4.4, 3.649], [12.262, 13.984, 8.296], [2.167, 10.624, 0.103], [9.733, 7.538, 1.171], [5.371, 9.369, 1.989], [14.592, 2.619, 13.832], [0.341, 5.19, 10.303], [9.067, 5.256, 7.482], [1.076, 6.417, 5.131], [3.4, 11.475, 4.551], [2.374, 5.62, 6.956], [5.627, 6.985, 8.55], [3.72, 9.506, 11.445], [3.75, 4.545, 11.416], [10.44, 9.984, 13.482], [12.687, 5.538, 1.03], [12.413, 4.464, 6.329], [8.791, 9.75, 3.764], [6.855, 14.014, 13.959], [10.707, 8.134, 8.87], [7.97, 6.899, 12.609], [13.656, 11.95, 13.442], [0.367, 8.282, 12.875], [11.155, 3.329, 10.393], [3.529, 7.028, 14.219], [2.271, 6.312, 3.15], [7.106, 13.723, 10.406], [2.402, 11.375, 10.938], [5.079, 1.674, 6.308], [10.525, 13.591, 14.524], [5.36, 11.193, 0.52]], "Si": [[9.617, 6.658, 3.31], [11.743, 4.881, 4.195], [14.653, 10.071, 14.257], [11.648, 11.602, 14.508], [4.471, 6.522, 6.622], [5.557, 7.788, 0.32], [0.485, 10.638, 5.887], [6.805, 5.187, 7.776], [3.74, 10.053, 6.328], [5.771, 12.718, 7.035], [8.413, 6.083, 0.024], [2.536, 8.88, 13.315]]}}, "run_times": ["melt and quench on a learned NEP in LAMMPS, and an anneal on PET-MAD-S 1.6, 6 runs (100 atoms): 655 to 764 s each on 4 vCPUs (Intel Xeon).", "r²SCAN+rVV10 relaxation in VASP, 6 runs (100 atoms): 822 to 2,008 s each on 16 vCPUs (AMD EPYC, Intel Xeon).", "r²SCAN response to a field in VASP, 2 runs (100 atoms): 2,092 to 2,175 s each on 16 vCPUs (AMD EPYC).", "r²SCAN+rVV10 force constants in VASP, 2 runs (100 atoms): 426 to 618 s each on 16 vCPUs (AMD EPYC).", "r²SCAN+rVV10 elastic constants in VASP, 6 runs (100 atoms): 763 to 1,428 s each on 16 vCPUs (AMD EPYC, Intel Xeon).", "HSE06 levels in VASP, 4 runs (100 atoms): 148 to 1,262 s each on 16 vCPUs (AMD EPYC, Intel Xeon).", "r²SCAN optical spectrum in VASP, 4 runs (100 atoms): 400 to 728 s each on 16 vCPUs (AMD EPYC, Intel Xeon).", "r²SCAN response to a field in VASP, with no result, 2 runs: 80 to 3,071 s each on 16 vCPUs (Intel Xeon)."]}